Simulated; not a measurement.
{"formula": "FeP4", "space_group": "P2_1/c", "property": "point defect", "of": {"defect": "Si on P's site", "site": ["P", "4e", 0.4927, 0.2195, 0.9686]}, "method": {"name": "DD-RSH-CAM supercell at one k-point, with the atoms held where r²SCAN left them after a search in PBEsol, and corrected for its size", "program": "VASP 6.6.1, with our DFT code for the band gap and the permittivities, our DFT code for the step to the valence-band top, and pydefect 0.10.1 for the correction", "known_error": "Four deep acceptors' levels were 0.4 to 1.2 eV deeper than measured. Any check of this hybrid's levels against measurement, here or in the notes, used r²SCAN's step from the supercell's highest filled level to the valence-band top. None was repeated with the hybrid's own step, which is used here. That step is calculated in our DFT code, and is taken to be the same in VASP."}, "notes": ["Charges from +1 to −1 were calculated, in a supercell of 120 atoms whose images lie 10.4 Å apart. There, at one mean-value k-point, away from Γ, VASP relaxed ten defect structures with PBEsol, and then, with r²SCAN, the best at each charge that the defect held. A relaxation stops, often at its first step in the second functional, once it is predicted to gain under 4 meV more in the first or 8 meV in the second, and that gain is counted. One that runs out of steps may have up to 50 meV left. The size correction (after Kumagai and Oba) uses a static permittivity of 19 to 21 by axis. Of three sites it is on the one that is lowest at a charge of −1, by 0.10 and 0.36 eV in PBEsol. Its other charges were started only there, and on another site its levels may differ. Of the six sites that P has, only three were calculated.", "Only the nearest neighbours are listed, so longer bonds may be left out.", "The remaining notes are on the crystal's structure and ground state.", "A real form can lie above another if it is made at high pressure or temperature. DFT can also misrank two forms, as r²SCAN puts rutile above anatase, and hcp Co above bcc.", "r²SCAN puts the magnetic metals Cr, Fe and Co too low in energy beside many of their compounds, so one that has been made can seem unstable, most of all where that element is among its competing phases.", "The gap in r²SCAN is typically 20 to 30% too narrow, by our tests."], "caution": "Some of these results are doubtful; see the notes after them.", "values": {"host_band_gap_eV": 1.82, "stable_charges": [0, -1], "transition_levels": [{"charges": "0/-1", "above_valence_band_eV": 1.11, "below_conduction_band_eV": 0.71}]}, "structure": {"cell": {"a": 4.615, "b": 13.641, "c": 6.997, "beta": 101.57}, "sites": [["Fe", "2a", 0, 0, 0], ["Fe", "4e", 0.1426, 0.1695, 0.3812], ["P", "4e", 0.0725, 0.7249, 0.8644], ["P", "4e", 0.1961, 0.5535, 0.2506], ["P", "4e", 0.2636, 0.6129, 0.6953], ["P", "4e", 0.3455, 0.1072, 0.1465], ["P", "4e", 0.3686, 0.056, 0.5706], ["P", "4e", 0.4927, 0.2195, 0.9686]], "relaxed_in": "r²SCAN", "starting_structure": "a calculated one from the Materials Project"}, "ground_state": {"method": "r²SCAN", "program": "our DFT code", "energy_above_hull_meV_per_atom": 6, "magnetic_order": "none"}, "notes_on_the_results": {"notes": ["VASP then ran DD-RSH-CAM on two of the defect's structures and on the perfect cell, with the atoms held. Those are the states that were stable in r²SCAN or might become so, and the hybrid hasn't tested any other charge. The valence-band top is the perfect cell's highest level, moved by DD-RSH-CAM's own step from its k-point to the true top, and the gap of 1.8 eV is DD-RSH-CAM's by our DFT code. The step from the perfect cell's highest filled level to the valence-band top is 0.25 eV, by two DD-RSH-CAM runs in our DFT code on r²SCAN's structures: the perfect supercell at its one k-point, and the crystal's own cell on a k-mesh. Having only one k-point shifts that level, usually downwards through the exact exchange, and counting the step from it cancels that error. DD-RSH-CAM's share of exact exchange falls from 100% at short range to 6% at long range, which is the inverse of the crystal's electronic permittivity, and is half way between at 0.3 Å. Where a band edge is made of d levels whose shell isn't full, DD-RSH-CAM's gap can be far too wide: by 1 to 3 eV in the monoxides from MnO to NiO (Liu et al., 2020, J. Phys.: Condens. Matter 32, 015502). In our tests it is 0.7 eV too wide in TiO₂, whose shell is empty, and in LiCoO₂, whose cobalt has no moment, it is 6.5 eV where HSE06 gives 4.2.", "As the Fermi level rises through the gap, the defect's charge goes from 0 to −1. (0/−1) lies 1.11 eV above the valence-band top and 0.71 eV below the conduction-band bottom. No positive state was found to be stable in the gap.", "Counting from the valence-band top, the study from r²SCAN's energies, in HSE06's gap of 2.0 eV, has (0/−1) at 0.79 eV. That puts (0/−1) 1.26 eV below HSE06's conduction-band bottom.", "At a charge of −1, it has 3 P at 2.20 to 2.30 Å and 1 Fe at 2.24 Å, where P had 3 P at 2.17 to 2.28 Å and 1 Fe at 2.21 Å. At a charge of 0, with one unpaired electron and 75% of the atoms' spin on one Fe, it has 3 P at 2.20 to 2.31 Å and 1 Fe at 2.31 Å, where P had 3 P at 2.17 to 2.28 Å and 1 Fe at 2.21 Å.", "At a charge of 0, DD-RSH-CAM leaves a force of 0.9 eV/Å, net of any in the perfect cell, on an atom, so that state might gain up to some tenths of an eV by relaxing.", "The remaining notes are on the crystal's structure and ground state.", "The crystal lies 6 meV per atom above another structure of this formula, a measured one (COD 1539808) in space group C2/c."]}, "run_times": {"this_property": ["Our DFT code, r²SCAN DFPT permittivity and Born charges with their ground state (30 atoms, 56 k-points, further k-points of its own for the field's response): 98 s on 16 vCPUs (AMD EPYC).", "Our DFT code, RPA@r²SCAN dielectric matrix at one q-point with its ground state (30 atoms, 2 k-points, 1,800 empty bands, 150 eV screening cutoff): 3.1 min on 16 vCPUs (Intel Xeon).", "Our DFT code, DD-RSH-CAM single point (30 atoms, 36 k-points): 2.7 min on 32 vCPUs (AMD EPYC).", "Our DFT code, DD-RSH-CAM's screened stand-in single point with band energies (30 atoms, 36 k-points, bands at 7 k-points): 7.2 min on 32 vCPUs (AMD EPYC).", "Our DFT code, r²SCAN single point (30 atoms, 20 k-points): 12 s on 4 vCPUs (Intel Xeon 6975P-C).", "Our DFT code, HSE06 single point with band energies (30 atoms, 36 k-points, bands at 7 k-points): 5.0 min on 32 vCPUs (AMD EPYC).", "Our DFT code, r²SCAN single point with band energies (30 atoms, 56 k-points, bands at 4 k-points): 18 s on 4 vCPUs (AMD EPYC).", "Our DFT code, r²SCAN DFPT Γ-point phonons, permittivity and Born charges with their ground state (30 atoms, 56 k-points, further k-points of its own for the field's response): 2.9 min on 16 vCPUs (AMD EPYC).", "pydefect, finite-size charge corrections, 10 runs: 2 to 3 s each on 4 vCPUs (AMD EPYC), summing to 24 s.", "Our DFT code, DD-RSH-CAM single point of the perfect supercell for the step to the valence-band top (120 atoms, 1 k-point): 63 s on 16 vCPUs (Intel Xeon).", "Our DFT code, DD-RSH-CAM single point with band edges for the step to the valence-band top (30 atoms, 48 k-points): 96 s on 16 vCPUs (Intel Xeon).", "Its runs, timed or not, include those on the perfect crystal, and the semilocal search for the defect's structures."]}}